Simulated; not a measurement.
{"formula": "AlNpF6", "space_group": "Fm-3m", "property": "relaxed structure and formation energy", "method": {"name": "r²SCAN", "program": "dft", "known_error": "On compounds of Pa to Cm in our tests, with or without rVV10, it missed over 50 measured formation enthalpies by 0.07 to 0.08 eV per atom and 147 volumes by 2.2% on average."}, "notes": ["A learned potential took the relaxation's first steps, and DFT finished it. No distortion of lower symmetry was looked for, except any that an order of spins or orbitals brings, so the crystal may be unstable against one.", "The hull is built from a list of measured and predicted phases of these elements, in the same method. Most of those were relaxed by a learned potential and then loosely by DFT, which in a few left the potential's cell as it was.", "In our tests the cohesive energies of Th to Cm missed by up to 1 eV per atom.", "The formation energy is relative to fcc Al, α-Np and F₂ molecules.", "Our list of phases has no other structure of this formula, so none was compared.", "A partly filled 5f shell has several states in r²SCAN, and a calculation can end in one that is up to 0.1 eV per atom above the lowest, with another gap and another ranking of the magnetic orders.", "The moments on neptunium are the spins alone, without the orbital moment, which opposes the spin and is usually as large or larger. The real moments on neptunium, and their order, may be quite different, or they may vanish.", "Neptunium has no stable isotope, so this crystal is radioactive.", "r²SCAN can choose the wrong magnetic order, or give one to a crystal that really has none."], "caution": "Some of these results are doubtful; see the notes after them.", "structure": {"cell": {"a": 8.245}, "sites": [["Al", "4a", 0, 0, 0], ["Np", "4b", 0.5, 0.5, 0.5], ["F", "24e", 0.2192, 0, 0]], "relaxed_in": "r²SCAN", "before_relaxation": {"source": "a calculated one from the Alexandria database", "space_group": "Fm-3m", "cell": {"a": 8.258}, "sites": [["Al", "4a", 0, 0, 0], ["Np", "4b", 0.5, 0.5, 0.5], ["F", "24e", 0.2213, 0, 0]]}}, "values": {"formation_energy_eV_per_atom": -3.931, "energy_above_hull_meV_per_atom": 113, "cohesive_energy_eV_per_atom": 5.58, "band_gap_eV": 1.8, "density_g_per_cm3": 4.48, "volume_Å3_per_atom": 17.51, "magnetic_order": "ferromagnetic", "kind_of_order_is_decided_in_this_method": false, "net_moment_μB_per_formula_unit": 4.0, "dimensions_of_bonding": 3, "is_polar": false, "nearest_neighbours_Å": {"Al–F": 1.81, "Np–F": 2.31}, "neighbours": {"Al": "6 F at 1.81 Å [AlF₆ octahedron]", "Np": "6 F at 2.31 Å [NpF₆ octahedron]", "F": "1 Al at 1.81 Å and 1 Np at 2.31 Å"}, "lowest_mixture_of_other_formulas": [{"formula": "AlF3", "space_group": "R-3c", "share_of_atoms": 0.5, "formation_energy_eV_per_atom": -3.87, "structure_is_from": "the Materials Project"}, {"formula": "NpF3", "space_group": "P6_3cm", "share_of_atoms": 0.5, "formation_energy_eV_per_atom": -4.219, "structure_is_by_analogy": true}], "energy_above_that_mixture_meV_per_atom": 113}, "notes_on_the_results": {"notes": ["Through its 6 F, Al shares corners with 6 Np. Through its 6 F, Np shares corners with 6 Al.", "The magnetic order is undecided, since the lowest states are too close to rank with confidence.", "A distortion to a lower symmetry strains the crystal by up to 2.4% and shifts atoms by up to 0.03 Å, which is averaged out in the structure that is given.", "Whether the band gap is direct is left open, since the calculated cell, of 16 atoms, is nearly 2 copies of a smaller one, whose bands it folds together. r²SCAN puts the filled 5f levels of neptunium too high and the empty ones too low, so the real gap may be much wider than r²SCAN's, as it was by 1.5 to 2 eV in our tests of three dioxides.", "Its bands and formation energy have no values with spin–orbit coupling, since the further runs for that didn't find the crystal's gap again, even without the coupling. In r²SCAN their gaps are 1.68 eV with it and 1.93 eV without it, on their own k-mesh."]}, "run_times": {"relaxation_and_ground_state": ["The learned potential PET-OMat, first guess at the structure, which DFT may not use (8 atoms): 8 s on 4 vCPUs (AMD EPYC).", "r²SCAN single point, 9 runs (spin-polarised): from 8 s (8 atoms, 128 k-points, light settings) to 77 s (8 atoms, 320 k-points) on 4 vCPUs (Intel Xeon), summing to 4.5 min.", "r²SCAN single point, 2 runs (16 atoms, 196 k-points, spin-polarised): 15 to 42 s each on 16 vCPUs.", "r²SCAN relaxation (8 atoms, 5×5×5 k-mesh, spin-polarised, 5 steps): 40 s on 4 vCPUs (Intel Xeon).", "r²SCAN relaxation, 9 runs (16 atoms, spin-polarised): from 21 s (32 k-points, 7 steps) to 3.0 min (196 k-points, 7 steps) on 16 vCPUs, summing to 12 min.", "r²SCAN single point with band energies, 4 runs (16 atoms, 196 k-points, spin-polarised): from 12 s (bands at 3 k-points) to 60 s (bands at 39 k-points) on 16 vCPUs, summing to 2.1 min.", "r²SCAN single point with band energies (16 atoms, 25 k-points, bands at 9 k-points, spin-polarised): 2.4 min on 4 vCPUs (Intel Xeon).", "r²SCAN+SOC single point with band energies, 2 runs (16 atoms, 25 k-points): 51 s (bands at 9 k-points) and 2.5 min (with a search for the band edges over many further k-points) on 16 vCPUs (AMD EPYC).", "Together these used 5.4 vCPU-hours."]}}